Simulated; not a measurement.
{"formula": "C22H28Cl6O2Sn2", "space_group": "P-1", "property": "band gap", "method": {"name": "HSE06, without phonons or spin–orbit coupling, but for the values that name the coupling", "program": "dft", "known_error": ""}, "notes": ["HSE06's band edges were sought on its k-mesh, at points where the ground state's bands lie at or near their edges, and where its own levels pointed to a narrower gap. So a place that symmetry doesn't fix is usually taken from those bands, and is only rough.", "The change that spin–orbit coupling makes to the gap is from HSE06 made self-consistent with it.", "If this is a halide perovskite, its gap with the coupling is far too narrow: in our tests by 0.5 eV with germanium, and in static cubic cells by 1.1 to 2.1 with tin and 1.5 with lead.", "Coordinates of k are in the reciprocal axes of the conventional cell."], "values": {"band_gap_eV": 3.62, "gap_type": "indirect", "valence_top_at": "zone-boundary point k = (0, 0.5, 0)", "conduction_bottom_at": "near k = (0.07, 0.26, −0.32)", "least_direct_gap_eV": 3.67, "least_direct_gap_at": "near k = (0.03, 0.39, −0.43)", "band_gap_with_spin_orbit_eV": 3.62, "least_direct_gap_with_spin_orbit_eV": 3.67}, "structure": {"cell": {"a": 7.131, "b": 7.202, "c": 13.578, "alpha": 99.76, "beta": 91.9, "gamma": 105.97}, "sites": [["Sn", "2i", 0.2058, 0.0792, 0.1614], ["H", "2i", 0.0606, 0.4771, 0.7139], ["H", "2i", 0.0994, 0.2707, 0.365], ["H", "2i", 0.1717, 0.1906, 0.6507], ["H", "2i", 0.2712, 0.9752, 0.5959], ["H", "2i", 0.2657, 0.2962, 0.0211], ["H", "2i", 0.3405, 0.3885, 0.4198], ["H", "2i", 0.3223, 0.3262, 0.8207], ["H", "2i", 0.3789, 0.6903, 0.5324], ["H", "2i", 0.3476, 0.6904, 0.8638], ["H", "2i", 0.3607, 0.5735, 0.9644], ["H", "2i", 0.3862, 0.1113, -0.0027], ["H", "2i", 0.4164, 0.5405, 0.6925], ["H", "2i", 0.4305, 0.6198, 0.1364], ["H", "2i", 0.4863, 0.6648, 0.3205], ["C", "2i", 0.0096, 0.6213, 0.3551], ["C", "2i", 0.0358, 0.9151, 0.4798], ["C", "2i", 0.0528, 0.2162, 0.6086], ["C", "2i", 0.1638, 0.5829, 0.406], ["C", "2i", 0.1947, 0.8782, 0.5282], ["C", "2i", 0.223, 0.4011, 0.3697], ["C", "2i", 0.2567, 0.715, 0.492], ["C", "2i", 0.3667, 0.2297, 0.0543], ["C", "2i", 0.4408, 0.621, 0.9015], ["C", "2i", 0.4625, 0.441, 0.8309], ["C", "2i", 0.4836, 0.5257, 0.2724], ["O", "2i", 0.2868, 0.3963, 0.2691], ["Cl", "2i", 0.1124, 0.9129, 0.8007], ["Cl", "2i", 0.0938, 0.7426, 0.0747], ["Cl", "2i", 0.3959, 0.0158, 0.2901]], "relaxed_in": "r²SCAN+rVV10", "starting_structure": "a measured one from the Crystallography Open Database"}, "ground_state": {"method": "r²SCAN+rVV10", "program": "dft", "energy_above_hull_meV_per_atom": 128, "band_gap_eV": 2.97, "band_gap_with_spin_orbit_eV": 2.97, "magnetic_order": "none"}, "notes_on_the_results": {"notes": ["At their nearest, the two edges' k-points lie 0.28 Å⁻¹ apart.", "The remaining notes are on the crystal's structure and ground state.", "Its volume ends 7% smaller than in the measured structure from which it began. The calculation leaves out thermal and zero-point expansion."]}, "run_times": {"this_property": ["HSE06 single point with band energies (60 atoms, 18 k-points, bands at 8 k-points): 43 s on 32 vCPUs (Intel Xeon).", "HSE06 single point with band energies (60 atoms, 9 k-points, bands at 3 k-points): 41 s on 16 vCPUs (Intel Xeon).", "HSE06+SOC single point with band energies (60 atoms, 9 k-points, bands at 3 k-points): 2.9 min on 32 vCPUs (Intel Xeon).", "Together these used 2.1 vCPU-hours."]}}